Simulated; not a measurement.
{"formula": "Y4CuO7", "space_group": "C2/m", "property": "phonon spectrum", "method": {"name": "harmonic phonons by finite displacements in r²SCAN", "program": "Our DFT code for the forces and phonopy 4.13 for the interpolation, with our own scripts for the force constants and sums", "known_error": "In our tests of r²SCAN, 11 of 136 crystals with a measured structure had an imaginary mode, and in 7 crystals whose lowest mode was at 20i to 73i cm⁻¹, VASP's lay within 9 cm⁻¹ of it."}, "notes": ["The force constants are from frozen waves at 12 distinct wavevectors, on a superlattice that is at least 13 Å across.", "Its magnetic state has less symmetry than its space group, as has any distortion that comes with it, which can split modes, and where it makes two kinds of one named point, the softer is listed.", "The LO–TO splitting is from Born charges and ε∞ found by perturbation theory in our DFT code with PBEsol+U, on the crystal as relaxed in PBEsol+U, with a U of 7 eV on Cu, so the longitudinal modes and the highest frequency are less sure than the rest.", "The optical frequencies at Γ are without the shift of the longitudinal modes.", "The zone's boundary is listed only where a wave doubles the cell.", "The dispersion's lines are in the reciprocal axes of the conventional cell, and run from Γ up to the wave that doubles the primitive cell. A point with * is interpolated, which is least sure for the lowest branches, and can make a real mode imaginary. At ζ = 0 the longitudinal modes have their shift for that direction. The moments make some equivalent directions unlike. Each line is only one of those, and its indices don't say which.", "A negative frequency is an imaginary one.", "Wavevectors q are in the reciprocal axes of the conventional cell.", "The remaining notes are on the crystal's structure and ground state.", "r²SCAN can choose the wrong magnetic order, or give one to a crystal that really has none."], "caution": "Some of these results are doubtful; see the notes after them.", "structure": {"cell": {"a": 12.511, "b": 3.842, "c": 8.905, "beta": 133.77}, "sites": [["Y", "4i", 0.2531, 0, 0.8446], ["Y", "4i", 0.4134, 0, 0.6044], ["Cu", "2a", 0, 0, 0], ["O", "2b", 0, 0.5, 0], ["O", "4i", 0.0899, 0, 0.8917], ["O", "4i", 0.2056, 0, 0.5575], ["O", "4i", 0.3664, 0, 0.3026]], "relaxed_in": "r²SCAN", "starting_structure": "a calculated one from the Alexandria database"}, "values": {"has_imaginary_modes": true, "most_imaginary_frequency_cm-1": -132, "most_imaginary_at": "q = (1/2, 1/2, 1/2)", "highest_frequency_cm-1": 645, "optical_frequencies_at_gamma_cm-1": [106, 106, 114, 119, 142, 158, 169, 182, 210, 221, 223, 243, 245, 267, 274, 289, 296, 321, 366, 383, 397, 405, 418, 423, 479, 486, 508, 510, 522, 543, 565, 580, 606], "highest_longitudinal_frequency_at_gamma_cm-1": 645, "frequencies_at_zone_boundary_cm-1": {"q = (1/2, 1/2, 1/2)": [-132, 74, 107, 121, 130, 149, 154, 166, 174, 180, 193, 214, 225, 254, 263, 275, 279, 286, 313, 319, 325, 357, 369, 392, 396, 403, 432, 436, 438, 491, 491, 534, 578, 579, 599, 606], "q = (1/2, 1/2, 0)": [-128, 105, 118, 123, 135, 136, 156, 167, 174, 182, 196, 211, 217, 231, 259, 267, 276, 290, 312, 332, 346, 352, 361, 386, 395, 414, 420, 437, 448, 486, 496, 549, 570, 570, 593, 612], "q = (0, 0, 1/2)": [18, 57, 64, 83, 106, 123, 134, 141, 157, 159, 185, 204, 213, 215, 238, 247, 257, 271, 295, 335, 338, 367, 395, 415, 421, 422, 447, 484, 501, 508, 511, 544, 566, 581, 598, 606], "q = (1, 0, 0)": [66, 68, 106, 112, 114, 122, 124, 138, 145, 166, 173, 191, 210, 213, 217, 248, 254, 260, 309, 311, 358, 376, 382, 404, 441, 445, 450, 474, 482, 512, 524, 534, 551, 599, 606, 606], "q = (1, 0, 1/2)": [75, 77, 84, 103, 105, 129, 143, 153, 157, 157, 169, 174, 195, 206, 218, 251, 262, 300, 308, 309, 344, 360, 381, 426, 426, 434, 445, 471, 502, 502, 513, 548, 561, 606, 607, 608]}, "dispersion_cm-1": {"(ζ, 0, 0)": {"ζ = 0": [0, 0, 0, 106, 107, 114, 119, 145, 158, 169, 182, 210, 222, 229, 245, 250, 267, 274, 289, 308, 366, 373, 383, 397, 410, 418, 479, 486, 508, 510, 512, 537, 543, 580, 605, 606], "ζ = 1/2*": [49, 63, 71, 109, 116, 117, 121, 129, 152, 167, 174, 209, 211, 215, 237, 248, 262, 263, 301, 312, 348, 371, 391, 417, 424, 429, 467, 482, 487, 511, 521, 530, 557, 591, 604, 606], "ζ = 1": [66, 68, 106, 112, 114, 122, 124, 138, 145, 166, 173, 191, 210, 213, 217, 248, 254, 260, 309, 311, 358, 376, 382, 404, 441, 445, 450, 474, 482, 512, 524, 534, 551, 599, 606, 606]}, "(0, ζ, 0)": {"ζ = 0": [0, 0, 0, 106, 114, 119, 124, 142, 158, 181, 182, 210, 221, 223, 243, 245, 267, 274, 296, 321, 333, 366, 383, 405, 418, 423, 469, 479, 508, 510, 511, 522, 543, 565, 580, 645], "ζ = 1/2*": [-125, 71, 104, 133, 141, 145, 158, 165, 171, 174, 209, 210, 220, 242, 254, 257, 278, 298, 306, 334, 335, 347, 360, 395, 405, 410, 422, 434, 445, 490, 492, 548, 566, 571, 604, 605], "ζ = 1": [66, 68, 106, 112, 114, 122, 124, 138, 145, 166, 173, 191, 210, 213, 217, 248, 254, 260, 309, 311, 358, 376, 382, 404, 441, 445, 450, 474, 482, 512, 524, 534, 551, 599, 606, 606]}, "(0, 0, ζ)": {"ζ = 0": [0, 0, 0, 106, 114, 119, 122, 148, 158, 169, 182, 210, 221, 236, 245, 263, 267, 274, 289, 319, 366, 376, 383, 397, 405, 418, 441, 486, 508, 510, 511, 543, 565, 580, 586, 606], "ζ = 1/4*": [32, 34, 72, 74, 88, 132, 134, 143, 155, 166, 190, 203, 216, 226, 232, 255, 272, 273, 292, 324, 354, 366, 395, 401, 417, 421, 444, 485, 505, 508, 511, 544, 566, 580, 593, 606], "ζ = 1/2": [18, 57, 64, 83, 106, 123, 134, 141, 157, 159, 185, 204, 213, 215, 238, 247, 257, 271, 295, 335, 338, 367, 395, 415, 421, 422, 447, 484, 501, 508, 511, 544, 566, 581, 598, 606]}}, "density_of_states": {"bin_width_cm-1": 40, "percent_of_modes": [1, 3, 6, 10, 9, 9, 8, 6, 5, 7, 7, 5, 6, 4, 7, 4, 0], "percent_imaginary": 1.8}, "mean_frequency_cm-1": null, "zero_point_energy_meV_per_atom": null, "vibrational_entropy_J_per_K_mol_atoms": null, "isochoric_heat_capacity_J_per_K_mol_atoms": null}, "ground_state": {"method": "r²SCAN", "program": "our DFT code", "energy_above_hull_meV_per_atom": 59, "magnetic_order": "antiferromagnetic"}, "notes_on_the_results": {"notes": ["There are imaginary modes at 8 of the 12 wavevectors that were calculated. The lowest calculated mode is 132i cm⁻¹ at q = (1/2, 1/2, 1/2). It has 94% of its kinetic energy on O. O moves furthest. So the crystal would distort at 0 K, unless zero-point motion prevents it. Heat can make such a structure stable, which harmonic phonons can't show.", "The sums over the modes don't count as values, since they need every mode to be real. With every imaginary mode, which is 1.8% of all, taken as a real one of the same size, the sums over the zone give a mean frequency of 314 cm⁻¹, a zero-point energy of 58.5 meV per atom, and at 298 K an entropy of 21.4 and a heat capacity of 20.1 J/(K·mol of atoms).", "The forces are those of its calculated antiferromagnetic order at 0 K.", "The remaining notes are on the crystal's structure and ground state.", "Without a U, the gap in r²SCAN of a compound with moments on an open d shell can be several times too narrow."]}, "run_times": {"this_property": ["Our DFT code, r²SCAN single point, 250 runs (spin-polarised): from 20 s (24 atoms, 96 k-points) to 4.1 min (48 atoms, 48 k-points) on 16 vCPUs, summing to 4.5 h.", "Our DFT code, PBEsol+U single point, 3 runs (24 atoms, spin-polarised): from 9 s (36 k-points) to 37 s (144 k-points) on 16 vCPUs (AMD EPYC), summing to 61 s.", "Our DFT code, PBEsol+U single point, 2 runs (24 atoms, 18 k-points, spin-polarised, light settings): 14 to 15 s each on 4 vCPUs (AMD EPYC).", "Our DFT code, PBEsol+U search for the lowest filling of the orbitals, 2 runs (24 atoms, 12 k-points, spin-polarised, light settings): 15 to 16 s each on 4 vCPUs (AMD EPYC).", "Our DFT code, PBEsol+U relaxation (24 atoms, 36 k-points, spin-polarised, 6 steps): 21 s on 16 vCPUs (AMD EPYC).", "Our DFT code, PBEsol+U single point with band energies, 2 runs (24 atoms, 144 k-points, spin-polarised): 39 s (bands at 128 k-points) and 39 s (bands at 76 k-points) on 16 vCPUs (AMD EPYC).", "Our DFT code, PBEsol+U DFPT permittivity and Born charges with their ground state (24 atoms, 48 k-points, 6×6×6 k-mesh for the field's response in a reduced basis, spin-polarised): 7.1 min on 32 vCPUs (AMD EPYC).", "phonopy, phonon spectrum and thermal properties from given force constants (12 atoms): 6 s on 4 vCPUs (AMD EPYC).", "phonopy, phonon density of states from given force constants (12 atoms): 3 s on 4 vCPUs (AMD EPYC).", "phonopy, phonon dispersion from given force constants (12 atoms): 1 s on 4 vCPUs (AMD EPYC).", "Together these used 76 vCPU-hours."]}}